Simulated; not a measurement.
{"formula": "LaIn3", "space_group": "Pm-3m", "property": "Raman spectrum", "method": {"name": "harmonic modes at Γ, from force constants by perturbation theory in r²SCAN", "program": "The DFT code, with our own scripts for the modes and their symmetries", "known_error": "In our tests on 8 metals, half of 23 measured Raman lines were met within 2.1%, but three were 13 to 15% off."}, "notes": ["The k-points can move a metal's low modes far: in our tests a denser mesh raised one by half in one metal, and made a large imaginary one real in another.", "The remaining notes are on the crystal's structure and ground state.", "A real form can lie above another if it is made at high pressure or temperature. DFT can also misrank two forms, as r²SCAN puts rutile above anatase, and hcp Co above bcc."], "caution": "The crystal's structure or ground state is in some doubt; see the notes after the results.", "values": {"lines_allowed_by_symmetry": 0, "strongest_line_cm-1": null, "strongest_line_percent_of_area": null, "strongest_line_efficiency_1e-9_per_cm_per_sr": 0, "total_efficiency_1e-9_per_cm_per_sr": 0, "lines": [], "optical_modes_by_where_symmetry_allows_them": {"infrared": "2T1u", "neither Raman nor infrared": "T2u"}}, "structure": {"cell": {"a": 4.767}, "sites": [["La", "1a", 0, 0, 0], ["In", "3c", 0, 0.5, 0.5]], "relaxed_in": "r²SCAN", "starting_structure": "a calculated one from the Materials Project"}, "ground_state": {"method": "r²SCAN", "program": "dft", "energy_above_hull_meV_per_atom": 10, "magnetic_order": "none"}, "notes_on_the_results": {"notes": ["There is no first-order Raman line. Weaker scattering by pairs of phonons isn't calculated.", "A separate calculation of its harmonic spectrum, by frozen waves, found no imaginary mode at its own wavevectors.", "The remaining notes are on the crystal's structure and ground state.", "The crystal lies 10 meV per atom above another structure of this formula, one built by analogy with a form of LaAl₃, in space group P6_3/mmc."]}, "run_times": {"this_property": ["r²SCAN DFPT Γ-point phonons with their ground state (4 atoms, 2,048 k-points): 1.9 min on 16 vCPUs (AMD EPYC)."]}}